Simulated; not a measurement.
{"formula": "C11H20AuClN2", "space_group": "C2/c", "property": "refractive index and optical absorption", "method": {"name": "r²SCAN+rVV10 by independent particles, moved to HSE06's gap, without excitons, local fields, phonons or spin–orbit coupling", "program": "dft", "known_error": "In our tests on three crystals of molecules or rare-gas atoms the refractive index was 6 to 9% too high, partly because their relaxed cells are denser than the measured ones."}, "notes": ["Local fields, which are strong in a molecule or a molecular ion, would lower the index most along its bonds, and can halve the birefringence. If p, d or f levels of Au form a band edge, spin–orbit coupling mixes them, which can brighten a weak or forbidden transition, though not one that parity forbids.", "The onsets rest on HSE06's gap, which is too narrow in such crystals, and leave out excitons, which lower a real edge and so take back much of that error, or reverse it. In our two tests, that gap lay 0.3 and 0.4 eV above the measured edge of absorption.", "Coordinates of k are in the reciprocal axes of the conventional cell.", "The remaining notes are on the crystal's structure and ground state.", "In a crystal of molecules, the gap in r²SCAN+rVV10 was typically 35 to 45% narrower than by G₀W₀ in our tests.", "With spin–orbit coupling a gap in r²SCAN+rVV10 is usually too narrow, so it needn't be nearer the real one than the gap without."], "caution": "Some of these results are doubtful; see the notes after them.", "structure": {"cell": {"a": 11.078, "b": 11.482, "c": 10.764, "beta": 106.64}, "sites": [["N", "8f", 0.09, 0.0257, 0.3243], ["H", "8f", 0.1127, 0.2125, 0.3431], ["H", "8f", 0.1102, 0.0177, 0.0752], ["H", "8f", 0.1083, 0.1532, 0.9948], ["H", "8f", 0.1295, 0.3828, 0.0581], ["H", "8f", 0.1311, 0.4385, 0.4436], ["H", "8f", 0.1894, 0.4496, 0.2117], ["H", "8f", 0.1855, 0.359, 0.5895], ["H", "8f", 0.2331, 0.1496, 0.532], ["H", "8f", 0.2488, 0.1039, 0.1087], ["H", "8f", 0.2335, 0.1744, 0.8299], ["Au", "4e", 0, 0.7817, 0.25], ["C", "4e", 0, 0.9543, 0.25], ["C", "8f", 0.0562, 0.1402, 0.2964], ["C", "8f", 0.1651, 0.0764, 0.0328], ["C", "8f", 0.2062, 0.0141, 0.9265], ["C", "8f", 0.2156, 0.4058, 0.1334], ["C", "8f", 0.2154, 0.4076, 0.5162], ["Cl", "4e", 0, 0.5825, 0.25]], "relaxed_in": "r²SCAN+rVV10", "starting_structure": "a measured one from the Crystallography Open Database"}, "values": {"refractive_index_at_long_wavelengths": 1.68, "electronic_permittivity": 2.83, "refractive_index_at_589_nm": 1.71, "refractive_index_at_589_nm_by_polarisation": {"at 28° from c": 1.6, "at 45° from a": 1.73, "along b": 1.78}, "birefringence_at_long_wavelengths": 0.165, "birefringence_at_589_nm": 0.181, "abbe_number": 37, "onset_of_direct_absorption_at_1_per_μm_eV": 5.37, "onset_above_band_gap_eV": 0.07, "onset_of_direct_absorption_at_10_per_μm_eV": 5.37, "direct_absorption_at_589_nm_per_μm": 0, "efficiency_of_an_ideal_solar_cell_0.5_μm_thick_by_direct_absorption_percent": 0.0}, "ground_state": {"method": "r²SCAN+rVV10", "program": "dft", "energy_above_hull_meV_per_atom": 125, "magnetic_order": "none"}, "notes_on_the_results": {"notes": ["Every transition is moved up by 0.91 eV, which makes the least direct gap 5.37 eV, as in HSE06. The band gap in HSE06 is 5.30 eV, and without phonons nothing is absorbed between the two.", "The transition across r²SCAN+rVV10's least direct gap, at a point near k = (0.36, 0.53, −0.3), is weak: its Kane energy 2|p|²/m is 0.53 eV, as a mean over polarisations. The first transition at that point whose mean Kane energy is 1 eV or more lies 0.07 eV higher. But absorption is strong just above that gap, so the transition across the least direct gap doesn't describe the edge.", "The polarisations' onsets lie close together: their spread, from where one reaches 1 per μm to where all do, is 0.04 eV.", "Up to 12 eV, the mean ε₂, smoothed by 0.1 eV, has 7 peaks, of which the lowest in energy and the most prominent are 3.4 at 5.4 eV, 1.4 at 6.4 eV, 2.7 at 7.4 eV and 2.5 at 8.9 eV.", "Spin–orbit coupling, which is left out, narrows the least direct gap by 0.12 eV, and may move the onsets by as much."]}, "run_times": {"this_property": ["HSE06 single point with band energies (70 atoms, 12 k-points, bands at 5 k-points): 33 s on 32 vCPUs (Intel Xeon).", "r²SCAN+rVV10 single point with independent-particle optics (70 atoms, 32 k-points, 16-point k-mesh for the optics, 263 bands, k·p interpolation between the k-points): 94 s on 16 vCPUs (Intel Xeon).", "r²SCAN+rVV10 single point with independent-particle optics (70 atoms, 32 k-points, 1 k-point for the optics, 104 empty bands): 17 s on 16 vCPUs (AMD EPYC).", "Together these used 47 vCPU-minutes."]}}